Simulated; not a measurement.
{"formula": "AuGaTe3", "space_group": "P-1", "property": "band gap", "method": {"name": "HSE06, without phonons or spin–orbit coupling, but for the values that name the coupling", "program": "dft", "known_error": "In our tests on 27 semiconductors to which it gave under 1 eV, HSE06 missed the measured gap by 0.2 eV on average."}, "notes": ["HSE06's band edges were sought on its k-mesh, at points where the ground state's bands lie at or near their edges, and where its own levels pointed to a narrower gap. So a place that symmetry doesn't fix is usually taken from those bands, and is only rough.", "The change that spin–orbit coupling makes to the gap is from HSE06 made self-consistent with it.", "In our tests on 16 gaps under 4 eV, HSE06 with the coupling was 0.2 eV narrower than measured on average, and it can be 1 eV narrower in an ionic crystal.", "Coordinates of k are in the reciprocal axes of the conventional cell."], "caution": "Some of these results are doubtful; see the notes after them.", "values": {"band_gap_eV": 0.15, "gap_type": "indirect", "valence_top_at": "near k = (0.01, −0.14, 0.21)", "conduction_bottom_at": "near k = (0.29, 0.33, 0.07)", "least_direct_gap_eV": 0.42, "least_direct_gap_at": "near k = (0.29, 0.31, 0.06)", "band_gap_with_spin_orbit_eV": 0.09, "least_direct_gap_with_spin_orbit_eV": 0.44}, "structure": {"cell": {"a": 6.793, "b": 7.079, "c": 7.012, "alpha": 67.33, "beta": 85.79, "gamma": 74.77}, "sites": [["Au", "2i", 0.0202, 0.1955, 0.1492], ["Ga", "2i", 0.1764, 0.2917, 0.5802], ["Te", "2i", 0.1971, 0.6692, 0.5599], ["Te", "2i", 0.2578, 0.9694, 0.9386], ["Te", "2i", 0.3368, 0.3168, 0.2265]], "relaxed_in": "r²SCAN+rVV10", "starting_structure": "a calculated one from the Alexandria database"}, "ground_state": {"method": "r²SCAN+rVV10", "program": "dft", "energy_above_hull_meV_per_atom": 81, "band_gap_eV": 0.0, "band_gap_with_spin_orbit_eV": 0.0, "magnetic_order": "none"}, "notes_on_the_results": {"notes": ["In so narrow a gap the coupling may have inverted the bands, which this calculation doesn't check.", "The remaining notes are on the crystal's structure and ground state.", "The ground state's bands, in r²SCAN+rVV10, touch or overlap only slightly, and that functional can close a real gap."]}, "run_times": {"this_property": ["HSE06 single point with band energies, 5 runs (10 atoms, 60 k-points): from 24 s to 31 s (both of those: bands at 15 k-points) on 32 vCPUs (AMD EPYC), summing to 2.2 min.", "HSE06 single point with band energies, 10 runs (10 atoms): from 19 s (12 k-points, bands at 14 k-points) to 34 s (36 k-points, bands at 14 k-points) on 16 vCPUs (AMD EPYC), summing to 4.1 min.", "HSE06+SOC single point with band energies, 3 runs (10 atoms, 36 k-points): from 2.5 min (bands at 15 k-points) to 3.2 min (bands at 14 k-points) on 32 vCPUs (AMD EPYC), summing to 8.4 min.", "Together these used 6.8 vCPU-hours."]}}